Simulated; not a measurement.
{"formula": "K3Bi", "space_group": "Fm-3m", "property": "refractive index and optical absorption", "method": {"name": "r²SCAN+rVV10 by independent particles, moved to HSE06's gap, without excitons, local fields, phonons or spin–orbit coupling", "program": "dft", "known_error": "In our test on PbTe, whose gap spin–orbit coupling nearly closes, this method falsely made it a solar cell of 28% efficiency."}, "notes": ["The onsets share the error of HSE06's gap. In our tests on 56 compounds of Tl, Pb or Bi, HSE06 without spin–orbit coupling missed the measured gap by 0.5 eV on average, and was usually too wide.", "The remaining notes are on the crystal's structure and ground state.", "The ground state's two gaps alone don't show whether spin–orbit coupling has inverted the bands.", "Without spin–orbit coupling, the gap in r²SCAN+rVV10 of a compound of Pb, Bi or Po can be far wider than the real one, as it is in PbTe and Bi₂Te₃.", "With spin–orbit coupling a gap in r²SCAN+rVV10 is usually too narrow, unless the bands are inverted, so it needn't be nearer the real one than the gap without."], "caution": "Some of these results are doubtful; see the notes after them.", "values": {"refractive_index_at_long_wavelengths": 2.79, "electronic_permittivity": 7.79, "refractive_index_at_589_nm": 3.45, "abbe_number": null, "onset_of_direct_absorption_at_1_per_μm_eV": 0.82, "onset_above_band_gap_eV": 0.04, "onset_of_direct_absorption_at_10_per_μm_eV": 1.91, "direct_absorption_at_589_nm_per_μm": 17, "efficiency_of_an_ideal_solar_cell_0.5_μm_thick_by_direct_absorption_percent": 24.3}, "structure": {"cell": {"a": 8.528}, "sites": [["K", "4a", 0, 0, 0], ["K", "8c", 0.25, 0.25, 0.25], ["Bi", "4b", 0.5, 0.5, 0.5]], "relaxed_in": "r²SCAN+rVV10", "starting_structure": "a calculated one from the Materials Project"}, "ground_state": {"method": "r²SCAN+rVV10", "program": "dft", "energy_above_hull_meV_per_atom": 0, "magnetic_order": "none"}, "notes_on_the_results": {"notes": ["Spin–orbit coupling takes much of HSE06's gap, so this spectrum, which lacks it, may be far from the real one.", "Every transition is moved down by 0.01 eV, which makes the least direct gap 0.78 eV, as in HSE06. That is also its band gap.", "The transition across r²SCAN+rVV10's least direct gap, at Γ, is allowed: its Kane energy 2|p|²/m is 6.46 eV, as a mean over polarisations. That is summed over the 3 transitions within about 0.03 eV of the lowest.", "Up to 8 eV, the mean ε₂, smoothed by 0.1 eV, has peaks of 11 at 2.8 eV, 13 at 3.4 eV and 1.8 at 6.0 eV.", "Light of 589 nm lies above the direct gap, so the index there is the real part of a complex one, which we haven't tested and which can change fast with the wavelength. The index doesn't rise from 656 nm to 486, where it is 3.37 and 3.34, so it has no Abbe number.", "Sunlight (AM1.5G) offers 55.9 mA/cm² above the band gap of 0.78 eV, of which a film 500 nm thick on a mirror, with no reflection at its front, absorbs 53.3. With only the radiative loss of a perfect absorber with that gap, a film's efficiency would be 24.3%.", "Spin–orbit coupling, which is left out, narrows the least direct gap by 0.48 eV, and may move the onsets by as much. A solar cell's efficiency could be far from this one.", "Spin–orbit coupling may invert these bands, which would make this spectrum's edge false."]}, "run_times": {"this_property": ["HSE06 single point with band energies (4 atoms, 5×5×5 k-mesh, bands at 3 k-points): 10 s on 16 vCPUs (AMD EPYC).", "r²SCAN+rVV10 single point with independent-particle optics (4 atoms, 6×6×6 k-mesh, 48 bands, k·p interpolation between the k-points): 14 s on 4 vCPUs (AMD EPYC).", "r²SCAN+rVV10 single point with independent-particle optics (4 atoms, 6×6×6 k-mesh, 1 k-point for the optics, 8 empty bands): 8 s on 4 vCPUs (AMD EPYC).", "Together these used 4.1 vCPU-minutes."]}}